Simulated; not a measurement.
{"property": "capture of carriers at a defect's level", "host": "α-Al₂O₃", "formula": "Al2O3", "space_group": "R-3c", "defect": "N on a site of O next to Y on a site of Al", "symbol": "N_O–Y_Al", "level": "(+1/0)", "method": "Every value is calculated by DFT, and not measured, in our plane-wave PAW DFT code. Each is under its method's name: the screened hybrid HSE06; DD-r²SCAN, which is r²SCAN with a share of 1/ε∞ = 0.322 of unscreened exact exchange; the middle-range hybrid HISS; or plain r²SCAN, whose gap is too narrow. The cell has 190 sites, on r²SCAN's lattice, with one mean-value k-point and smooth cutoffs centred on 510 eV (HSE06 and HISS) and 540 eV (DD-r²SCAN and r²SCAN). Each charge's start came from a search of many sites, shapes and spins in r²SCAN and HSE06, on an earlier build. HSE06 relaxed those starts. To find two states that a downhill path joins, one charge's structure is then given the other charge and relaxed. Each method relaxed both states at those spins, and followed each along the line through the minima, with closed shells kept unpolarised. Lower electronic states were searched for at both minima's structures, and not at the other points. The points take a looser SCF tolerance than the default, which moved a test's energy by under 0.2 meV. Where the carrier leaves its orbital on the defect, the difference of the two curves is extended as a straight line. Levels have Kumagai and Oba's correction (Phys. Rev. B 89, 195205), and count from that method's own band edges. The ions beyond the cell are added, as a second vibration that a point charge displaces, to the relaxation energies, Huang–Rhys factors, light, barriers and cross-sections. Cross-sections follow Alkauskas, Yan and Van de Walle (Phys. Rev. B 90, 075202), on each method's anharmonic curves. All take HSE06's electron–phonon coupling with the bands within 26 meV of the edge, uncorrected for the cell's charge, and a point charge's Sommerfeld factor at HSE06's harmonic mean mass. That analysis is by our own code. There is no spin–orbit coupling, dispersion term, vibrational entropy or narrowing of the gap by vibrations.", "lab_check": {"result": "This kind missed most of the marks that were set before it was compared with measurements. Only its levels passed. The figures are HSE06's, mostly for Si, Ge and GaN, and no gate oxide or silicon nitride was checked.", "levels": "Passed in HSE06 and DD-r²SCAN, and missed in the other two. 55 of 57 were found, and missed by 0.13 eV on average (10% of the gap), and by up to 0.67. DD-r²SCAN's missed by 0.13, HISS's by 0.18 and r²SCAN's by 0.28. Differences within a host missed by 0.14 eV, which is 90% of their mean size, though those over 0.2 eV had the right sign in 93% of pairs. The only three in oxides (Ga₂O₃ and ZnO) were all about 0.4 eV too shallow (34 to 71% of their depth). HSE06's gaps of GaN and AlN are 8% too narrow, and the other hybrids' 5 to 16% too wide. Oxides' gaps may be further off.", "relaxation_energies": "Missed. 20 were too large by 0.17 eV on average (53% of the measured mean), as an offset and not a factor, and the other hybrids' were larger still. In GaN about 0.07 eV of that comes from how the measured ones are defined. Changes within a host were good to 28%, and those over 0.1 eV had the right sign in 96% of pairs. Ten phonon energies were 37% too low, largely as they leave out the ions beyond the cell.", "light": "Missed. All 16 energies were too low, by 0.45 eV on average (17%; DD-r²SCAN's missed by 12% and HISS's by 11%) and by up to 1.3 in ZnO, though changes over 0.2 eV within a host all had the right sign. Ten widths in GaN were within 11% on average, but their order was unreliable.", "cross_sections": "Missed badly. 30 of 44 got a value. The 16 that release under three times their relaxation energy were off by a median factor of 10, and by up to 10⁵. The other 14 were off by a median factor of about 6,000, and by up to 10¹⁰ or more, nearly all too low, as were all 7 at attractive centres.", "barriers": "Missed. The cross-sections' own had a value for only 11, which missed by 0.02 eV on average, or as much as their size. Of the 16 classical barriers on the curves, 8 were under 0.1 eV, and the rest were 0.12 to 2.3 eV. So a high barrier or a small cross-section here doesn't show that the real capture is slow."}, "known_error": "A random sample, of 69 levels of 25 defects, was repeated in HSE06 in a cell about twice as large, at one k-point. In gaps over 2 eV the levels moved by 0.3% of the gap on average, the relaxation energies by 1.5% of their mean and the barriers by 5% of theirs. In narrower gaps those were 1.3%, 7% and 27%, the last mostly in a few cases. Cross-sections typically moved under twofold, but at worst by over 10⁵ (in Ge). By the later, fuller set of those repeats, about one in nine distances between the minima, and one in seven Huang–Rhys factors, moved by 10% or more. Searching 26 crossings in all coordinates changed their barriers by about 20% of their mean, and lowered 5 by over 0.1 eV. In a small cell, VASP's HSE06 repeated 172 sums of the two relaxation energies to 0.3% of their mean in the wider gaps, and to 0.5% in the narrower. In one more it ended in another electronic state, and was 55% higher. A barrier that rests on an extended curve is rough. Searching 61 defects again, with three times the random moves, found a lower state at 7 of their 183 stable charges (4%).", "definitions": "Q is the mass-weighted distance along the straight line from the higher charge's minimum (x = 0) to the lower's (x = 1). A charge's relaxation energy is its energy at the other's structure above its own minimum. Its phonon energy is from the cell's curvature along Q about that minimum, and its Huang–Rhys factor counts the phonons in its relaxation. A barrier on the curves is the least classical energy at which the two states meet, with the carrier at its band's edge. Tunnelling or a crossing off the line can make a real activation energy far lower, and a repulsive centre's field adds to it. Marcus's is (released − λ)²/4λ, for the mean relaxation energy λ, where the two are within twofold. A capture is inverted if it releases more than the final charge's relaxation energy. Light's energies are vertical ones, between the level and that band's edge. They're given where they lie in the gap and both charges keep the carrier on the defect, and don't show that it glows. A width is at half height, for a Gaussian. It takes one vibration along the line for all those in the cell, and so is narrower than they would give wherever soft and stiff ones both take part. A cross-section is for direct capture by many phonons alone, into one final structure, and is the coefficient over √(3kT/m), with the density-of-states mass. It leaves out capture through excited or hydrogen-like states, other vibrations, Auger capture and light, so a real one can be far larger. The carrier is taken to be in its band, though many oxides trap holes by themselves. A host's atom between the sites, with an empty site beside it, has sometimes just swung aside by about 1 Å, with its bonds whole. A small v is a vacancy.", "notes_with_values_in_HSE06_unless_they_name_another_method": ["Some of these results are doubtful; see the notes after them."], "band_gap_eV": {"HSE06": 8.11, "DD-r²SCAN": 10.15, "HISS": 9.45, "r²SCAN": 7.15}, "level_above_valence_band_eV": {"HSE06": 1.19, "DD-r²SCAN": 1.92, "HISS": 1.62, "r²SCAN": 0.24}, "distance_between_the_minima_u½Å": {"HSE06": 3.79, "DD-r²SCAN": 3.82, "HISS": 3.91, "r²SCAN": 3.53}, "longest_move_of_an_atom_Å": {"HSE06": 0.6, "DD-r²SCAN": 0.6, "HISS": 0.62, "r²SCAN": 0.55}, "part_of_each_relaxation_energy_from_ions_beyond_the_cell_eV": 0.39, "states": [{"charge": 1, "net_spin_μB": 0, "structure_in_HSE06": "One N lies 0.62 Å from a 4-fold site of O, with 1 O at 1.61 Å, 3 Al at 1.85 to 2.04 Å and 1 Y at 2.72 Å. One Y lies on a 6-fold site of Al, with 5 O at 2.04 to 2.24 Å and 1 N at 2.72 Å. Those two atoms are 2.72 Å apart.", "relaxation_energy_eV": {"HSE06": 1.6, "DD-r²SCAN": 1.86, "HISS": 1.96, "r²SCAN": 0.91}, "phonon_energy_meV": {"HSE06": 63, "DD-r²SCAN": 64, "HISS": 68, "r²SCAN": 50}, "Huang_Rhys_factor": {"HSE06": 23.0, "DD-r²SCAN": 27.0, "HISS": 27.0, "r²SCAN": 14.0}}, {"charge": 0, "net_spin_μB": 1, "structure_in_HSE06": "One N lies on a 4-fold site of O, with 3 Al at 1.88 to 1.99 Å and 1 Y at 2.31 Å. One Y lies on a 6-fold site of Al, with 5 O at 2.06 to 2.28 Å and 1 N at 2.31 Å. Those two atoms are 2.31 Å apart.", "relaxation_energy_eV": {"HSE06": 4.95, "DD-r²SCAN": 5.33, "HISS": 5.58, "r²SCAN": 4.33}, "phonon_energy_meV": {"HSE06": 52, "DD-r²SCAN": 53, "HISS": 53, "r²SCAN": 51}, "Huang_Rhys_factor": {"HSE06": 92.0, "DD-r²SCAN": 97.0, "HISS": 100.0, "r²SCAN": 80.0}}], "electron_capture": {"reaction": "N_O–Y_Al(+1) + e⁻ → N_O–Y_Al(0)", "centre": "attractive", "energy_released_eV": {"HSE06": 6.93, "DD-r²SCAN": 8.23, "HISS": 7.82, "r²SCAN": 6.91}, "barrier_rests_on_an_extended_curve_in": "HSE06, DD-r²SCAN, HISS and r²SCAN", "barrier_on_the_curves_eV": {"HSE06": "0.3 to 0.4, by where the extension begins", "r²SCAN": "0.4 to 0.8, by where the extension begins"}, "emitted_light_eV": {"HSE06": 1.98, "DD-r²SCAN": 2.9, "HISS": 2.24, "r²SCAN": 2.58}, "its_width_at_0_K_eV": {"HSE06": 1.28, "DD-r²SCAN": 1.36, "HISS": 1.34, "r²SCAN": 1.33}, "absorbed_light_that_frees_the_carrier_eV": {"DD-r²SCAN": 10.09}, "doubts_on_the_cross_section": "An attractive centre often captures much faster through its hydrogen-like states.", "direct_multiphonon_cross_section_at_300_K_cm²": {"DD-r²SCAN": 9.3e-20, "HISS": 4.1e-18}, "its_range_among_the_hybrids_in_decades": 1.6, "in_HSE06": {"coupling_eV_per_u½Å": 0.0053, "coupling_taken_at": "N_O–Y_Al(0)", "Sommerfeld_factor_at_300_K": 10.0}}, "hole_capture": {"reaction": "N_O–Y_Al(0) + h⁺ → N_O–Y_Al(+1)", "centre": "neutral", "energy_released_eV": {"HSE06": 1.19, "DD-r²SCAN": 1.92, "HISS": 1.62, "r²SCAN": 0.24}, "barrier_on_the_curves_eV": {"HSE06": 0.08, "DD-r²SCAN": 0.0, "HISS": 0.05}, "emitted_light_eV": {"DD-r²SCAN": 0.06}, "absorbed_light_that_frees_the_carrier_eV": {"HSE06": 6.13, "DD-r²SCAN": 7.25, "HISS": 7.2, "r²SCAN": 4.57}, "direct_multiphonon_cross_section_at_300_K_cm²": {"HSE06": 5.7e-17, "DD-r²SCAN": 2.7e-16, "HISS": 1.2e-16, "r²SCAN": 9.7e-20}, "its_range_among_the_hybrids_in_decades": 0.7, "in_HSE06": {"coupling_eV_per_u½Å": 0.0025, "coupling_taken_at": "N_O–Y_Al(+1)", "Sommerfeld_factor_at_300_K": 1.0, "coefficient_at_300_K_cm³_per_s": 4.5e-10, "cross_section_cm²": {"150 K": 7.2e-17, "450 K": 5.4e-17}, "its_activation_energy_near_300_K_eV": 0.0}}, "agreement_between_methods": {"the_level_lies": {"in the gap's lower half": "HSE06, DD-r²SCAN, HISS and r²SCAN"}, "the_lower_barrier_on_the_curves_is": {"the hole's": "DD-r²SCAN and HISS"}, "the_electron's_capture_is": {"inverted": "HSE06, DD-r²SCAN, HISS and r²SCAN"}, "the_hole's_capture_is": {"not inverted": "HSE06, HISS and r²SCAN", "inverted": "DD-r²SCAN"}, "range_of_λ_among_the_hybrids_as_percent_of_its_mean": 14}, "atoms_in_HSE06": {"orbital_that_takes_the_carrier": "By Löwdin's projections at x = 0.4 and one k-point, which can make like atoms differ, it has 59% on N1 (mostly p), 24% on O1 (mostly p) and 5% on Y1 (mostly d), and 0% on the half of the atoms that is furthest from the defect.", "bonds_and_near_distances_that_change_most_Å_from_+1_to_0": ["O1–N1 1.615 → 2.616", "Al5–O1 2.493 → 1.970", "N1–Y1 2.720 → 2.313", "Al4–O1 2.042 → 1.855", "Al6–O8 2.069 → 1.961", "Al1–O7 2.104 → 2.003"], "columns": "atom | place at x = 0, in Å from the defect's middle | move to x = 1, in Å | moments at x = 0 and 1, in μB | Bader charges likewise", "nearest_atoms": ["N1 | -0.40 -0.82 1.01 | 0.07 0.27 -0.36 | 0.00 0.71 | -1.35 -1.66", "Y1 | 0.40 0.82 -1.01 | 0.03 0.01 -0.04 | 0.00 0.06 | 2.21 2.19", "O1 | -0.91 -1.69 2.27 | -0.37 -0.13 0.46 | 0.00 0.03 | -1.21 -1.71", "Al1 | -2.19 -0.49 1.35 | 0.14 -0.06 0.07 | 0.00 0.03 | 2.57 2.57", "Al2 | 0.43 -2.09 -0.27 | -0.01 0.07 -0.04 | 0.00 0.03 | 2.57 2.57", "O2 | 1.45 2.45 -1.67 | 0.03 0.04 0.00 | 0.00 0.01 | -1.63 -1.64", "Al3 | 0.37 0.82 1.96 | 0.01 0.05 -0.10 | 0.00 0.02 | 2.58 2.58", "O3 | 1.27 -0.94 -1.64 | 0.02 0.00 -0.06 | 0.00 0.00 | -1.65 -1.65", "O4 | -1.56 0.94 -1.64 | 0.01 0.00 -0.01 | 0.00 0.01 | -1.65 -1.65", "O5 | 1.89 0.86 0.64 | 0.06 0.06 -0.03 | 0.00 0.00 | -1.66 -1.67", "O6 | -0.44 2.07 0.65 | 0.03 0.08 -0.04 | 0.00 0.01 | -1.67 -1.68", "O7 | -1.31 0.76 2.79 | 0.03 -0.02 -0.05 | 0.00 0.00 | -1.72 -1.72", "Al4 | -1.98 -3.34 1.74 | -0.01 0.05 0.12 | 0.00 0.00 | 2.58 2.59", "Al5 | -2.00 -0.40 4.11 | 0.02 -0.13 -0.06 | 0.00 0.00 | 2.58 2.59", "O8 | -2.84 -1.88 4.80 | -0.07 -0.02 0.08 | 0.00 0.00 | -1.72 -1.73", "Al6 | -4.37 -1.90 6.19 | 0.01 -0.01 0.00 | 0.00 0.00 | 2.59 2.59"]}, "curves_in_HSE06": {"columns": "x | Q in u½Å | the cell's energy in eV above its own minimum, of N_O–Y_Al(+1) | of N_O–Y_Al(0). Brackets mark a point that the curve leaves out, as one charge's electrons are changing their state there or before it, and a dash one that wasn't obtained.", "points": ["-0.43 | -1.63 | 2.685 | –", "-0.35 | -1.32 | 1.460 | –", "-0.25 | -0.96 | 0.619 | (7.244)", "-0.20 | -0.77 | 0.365 | (6.734)", "0.00 | 0.00 | 0.000 | 4.555", "0.20 | 0.76 | 0.163 | 2.739", "0.40 | 1.52 | 0.463 | 1.492", "0.60 | 2.27 | 0.742 | 0.670", "0.80 | 3.03 | 0.965 | 0.174", "1.00 | 3.79 | 1.205 | 0.000", "1.18 | 4.47 | 1.551 | 0.156", "1.35 | 5.13 | 2.098 | 0.615", "1.52 | 5.78 | 2.941 | 1.417", "1.70 | 6.43 | 4.159 | 2.619"]}, "host_crystal": {"primitive_cell_Å": ["-4.7596 0.0000 0.0000", "2.3798 -4.1219 0.0000", "-2.3798 1.3740 4.3321"], "supercell_matrix": [[-2, -3, -1], [0, 2, -1], [3, 0, -1]], "nearest_image_Å": 12.7, "means_over_directions_in_r²SCAN": {"optical_permittivity": 3.1, "static_permittivity": 10.1, "mean_longitudinal_optical_phonon_meV": 108}, "masses_of_one_band_and_valley_in_HSE06": {"electron": {"density_of_states": 0.38, "harmonic_mean": 0.38}, "hole": {"density_of_states": 2.1, "harmonic_mean": 0.9}}}, "notes_on_the_results": {"notes_with_values_in_HSE06_unless_they_name_another_method": ["This N_O–Y_Al(+1) lies 0.61 eV above the lowest that was found at that charge, and so is metastable. The level between the two charges' lowest states is at 1.80 eV from the valence band's edge.", "At the other charge's structure N_O–Y_Al(+1) has a lower electronic state than the one whose values are given: by 0.54 eV in HSE06 (net spin 2 μB), 0.86 eV in DD-r²SCAN (net spin 2 μB), 0.75 eV in HISS (net spin 2 μB) and 0.44 eV in r²SCAN (net spin 2 μB).", "In DD-r²SCAN and HISS an atom moves by over 0.6 Å, so one straight vibration describes the change only roughly."]}, "run_times": ["HSE06 relaxation and search for lower electronic states in our DFT code, 4 runs (190 atoms): 19 to 27 s each on one H100.", "HSE06 in our DFT code: both charges' relaxations, the points of both curves, and the searches for lower electronic states (190 atoms): 204 s on one H100.", "HSE06 relaxation of the perfect supercell, and band edges in the primitive cell, in our DFT code (190 atoms): 22 s on one H200.", "HSE06 electron–phonon couplings with the band edges in our DFT code (190 atoms): 127 s on one H100.", "DD-r²SCAN in our DFT code: both charges' relaxations, the points of both curves, and the searches for lower electronic states (190 atoms): 259 s on one H100.", "DD-r²SCAN relaxation of the perfect supercell, and band edges in the primitive cell, in our DFT code (190 atoms): 14 s on one H200.", "HISS in our DFT code: both charges' relaxations, the points of both curves, and the searches for lower electronic states (190 atoms): 321 s on one H100.", "HISS relaxation of the perfect supercell, and band edges in the primitive cell, in our DFT code (190 atoms): 28 s on one H200.", "r²SCAN in our DFT code: both charges' relaxations, the points of both curves, and the searches for lower electronic states (190 atoms): 885 s on 32 vCPUs (AMD EPYC 9755).", "r²SCAN relaxation of the perfect supercell, and band edges in the primitive cell, in our DFT code (190 atoms): 12 s on 32 vCPUs (AMD EPYC)."]}